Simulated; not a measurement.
{"material": "amorphous Co₈₁B₁₀P₉", "nominal_atomic_percent": {"B": 10.0, "Co": 81.0, "P": 9.0}, "how_its_cells_were_made": "The learned potential PET-OMat-S 1.0 cooled 4 melts of about 100 atoms (starting temperature 2500 to 2600 K) at 68 to 71 K/ps, with its pressure corrected to DFT's, to 45% of their starting temperature, and then to 300 K in a few ps. VASP, in r²SCAN at one k-point, with collinear spin from a ferromagnetic start, then relaxed each glass's atoms and volume at 0 K. So fast a quench leaves more disorder than a real glass has, and the composition may really crystallise or unmix.", "cell": "Number 2 of 4. One cell's values scatter about the glass's.", "atoms_in_the_cell": {"B": 10, "Co": 81, "P": 9}, "structure": {"method": "A learned potential's quench, relaxed in r²SCAN by VASP.", "cubic_cell_side_angstrom": 10.111, "positions_angstrom": {"B": [[9.57, 2.82, 8.32], [9.77, 1.21, 7.51], [7.32, 1.92, 5.09], [0.73, 9.2, 3.3], [1.98, 2.2, 3.46], [3.33, 3.23, 2.83], [10.09, 9.5, 0.26], [7.5, 8.79, 7.7], [7.77, 7.22, 5.29], [1.44, 3.99, 6.21]], "Co": [[8.23, 3.83, 9.57], [7.2, 5.81, 0.31], [2.09, 0.34, 4.17], [4.21, 8.42, 9.57], [6.34, 7.39, 8.55], [8.54, 6.95, 1.86], [2.89, 4.36, 7.58], [1.55, 3.2, 1.73], [1.24, 2.18, 5.34], [8.57, 9.37, 2.34], [4.48, 3.08, 1.15], [2.68, 7.12, 0.71], [5.98, 6.14, 4.86], [1.32, 2.54, 7.65], [8.09, 1.59, 8.71], [9.7, 0.44, 4.46], [7.24, 0.01, 4.3], [8.3, 5.83, 3.83], [2.79, 8.1, 7.34], [3.95, 7.64, 5.13], [3.61, 2.5, 8.92], [9.99, 2.63, 3.43], [6.58, 9.7, 9.4], [8.74, 7.11, 7.74], [7.15, 3.25, 7.35], [9.74, 6.57, 5.66], [0.47, 8.06, 1.56], [1.12, 0.08, 6.67], [4.92, 9.58, 7.61], [9.3, 4.63, 1.86], [6.83, 8.01, 3.48], [0.6, 3.84, 9.69], [6.94, 3.81, 1.73], [1.83, 5.98, 6.08], [0.7, 6.22, 3.28], [7.86, 5.14, 6.04], [2.92, 4.5, 9.95], [2.03, 4.19, 4.14], [2.53, 8.33, 2.96], [8.37, 0.39, 0.49], [2.22, 9.65, 0.78], [5.62, 5.22, 7.15], [9.56, 6.03, 9.83], [2.69, 0.12, 8.61], [6.24, 0.01, 1.91], [3.77, 2.45, 4.64], [5.72, 2.07, 3.19], [0.51, 0.67, 2.0], [5.69, 1.55, 8.29], [5.58, 3.97, 9.28], [5.47, 1.05, 5.66], [4.89, 5.6, 0.78], [8.38, 8.12, 10.0], [7.9, 3.55, 3.96], [8.8, 8.85, 5.99], [6.58, 1.97, 0.44], [7.56, 0.58, 6.69], [6.32, 8.53, 5.92], [6.14, 7.89, 0.94], [6.0, 3.58, 5.2], [3.22, 1.39, 6.71], [9.05, 2.53, 6.09], [4.7, 3.11, 6.94], [4.0, 6.18, 8.79], [3.94, 4.9, 5.44], [4.52, 0.65, 0.11], [9.32, 8.0, 3.88], [0.41, 1.18, 9.55], [9.23, 2.49, 1.02], [1.18, 8.31, 9.26], [9.28, 9.55, 8.31], [1.54, 6.1, 8.57], [3.39, 1.22, 2.3], [7.97, 1.55, 2.69], [4.99, 4.42, 3.24], [9.93, 4.71, 7.47], [9.98, 4.41, 4.91], [2.99, 5.16, 2.15], [1.34, 8.24, 5.08], [4.59, 7.04, 2.78], [4.76, 9.63, 3.84]], "P": [[0.55, 8.01, 7.16], [2.31, 1.73, 0.32], [2.77, 6.33, 3.98], [4.81, 7.21, 7.0], [1.11, 5.52, 1.08], [6.48, 5.97, 2.46], [3.36, 9.62, 5.7], [4.22, 9.01, 1.68], [7.52, 5.44, 8.27]]}}, "density": {"method": "The volume that VASP's r²SCAN gave after the learned potential's quench.", "known_error": "Against 31 measured amorphous metals it was 3% high on average, and its root-mean-square error in a change was 9%.", "g_per_cm3": 8.29}}